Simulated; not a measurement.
{"guest": "Ag", "face": "CoSi₂(111)", "about": "Ag in place of Co, from the face inwards. That bears on whether it gathers at the face of a growing film of CoSi2, or is buried in it. The face was cut from the crystal with a = 5.35 Å, with Si outermost. ", "method": "Plane-wave PAW DFT in VASP 6.6.1, with its usual datasets at 450 eV. rev-vdW-DF2 made the structures, from the proposals of the learned potential PET-MAD. RPBE, BEEF-vdW and r²SCAN+rVV10 are single points on those, with all lengths scaled to each one's own lattice. The face is an ideal one, in a small cell with no other defect, and energies are electronic unless they say otherwise. The slab is Co16Si32, 10.7 Å thick with its lowest 12 atoms held, in a cell of 0.50 nm² by 24.3 Å. Its k-mesh is 3×3 for structures and 5×5 for energies, which are extrapolated from a Gaussian smearing of 0.2 eV, and have a dipole correction. The slab's runs have no spin, and each state was tested for a magnet from one start in rev-vdW-DF2. Against rev-vdW-DF2's, lengths are +0.7% in RPBE, +0.2% in BEEF-vdW, -0.7% in r²SCAN+rVV10. The guest is counted from solid Ag, and the atom that it replaces from ferromagnetic solid Co, which needn't be in equilibrium with this compound.", "search": "One Co atom was replaced in each of 2 of its planes. At each site, PET-MAD relaxed 32 starts up to 1.5 Å off the site, and DFT the lowest one or two that stayed within 2.4 Å of it and left the other atoms on theirs. Any structure in which whole planes of the film had slid was set aside, even if lower, since these values are for the unfaulted film. The guest may be lower between the atoms, on top of the face, or where a neighbour has filled the site, none of which is sought here, and nor is any barrier.", "known_errors": ["Our check against measurements, mostly quoted ones, had only lone atoms in pure metals, with no halogen and only two on a lattice site. It added the interstitials' zero-point energies. For the deepest H's energy against the enthalpy of solution in the bulk, in 14 cases (H), rev-vdW-DF2 was off by a mean 0.11 eV (24% of their mean size), and by 21% in the changes between them, which met our mark. The first figure is 42% in RPBE, 52% in BEEF-vdW and 23% in r²SCAN+rVV10. For the face's state against the deepest, beside the enthalpy of segregation, in 15 cases (C, S, Si and H), rev-vdW-DF2 was off by a mean 0.29 eV (23% of their mean size), and by 56% in the changes between them, which missed our mark. The first figure is 25% in RPBE, 25% in BEEF-vdW and 30% in r²SCAN+rVV10. Those on a lattice site were off by 0.70 eV (50%) and 0.75 eV (79%), against measurements that we had marked beforehand as weak.", "In random samples, the differences between a case's states and tops moved by a mean 0.01 eV (1% of their mean size) and at most 0.10 eV, in 174 cases, with two more k-points each way in rev-vdW-DF2. Lone atoms' formation energies then moved by a mean 0.01 eV (1% of their mean size) and at most 0.14 eV, in 171 cases. The Bader charges' grid wasn't tested.", "Our DFT code, a second code with its own datasets, differed on the energies between states and tops by a mean 0.02 eV (1% of their mean size) and at most 0.14 eV, in 122 cases, and in r²SCAN+rVV10 by a mean 0.02 eV (1% of their mean size) and at most 0.15 eV, in 122 cases. It didn't repeat the formation energies.", "On lattice sites, a larger slab moved those differences in rev-vdW-DF2 by a mean 0.11 eV (13% of their mean size) and at most 0.53 eV, in 18 cases, and the formation energies by a mean 0.09 eV (5% of their mean size) and at most 0.59 eV, in 20 cases.", "Between the atoms, a larger slab moved those differences in rev-vdW-DF2 by a mean 0.08 eV (4% of their mean size) and at most 0.37 eV, in 9 cases, and the formation energies by a mean 0.05 eV (4% of their mean size) and at most 0.20 eV, in 9 cases.", "With three times the starts, on the same potential, 1 of 119 states and 1 of 15 tops were new or over 0.05 eV lower."], "sites": [{"site_under_the_outermost_atoms_Å": 0.7, "the_guest_lies": "beside or over the vacancy, rather than in it", "formation_energy_eV": {"rev-vdW-DF2": 1.71, "RPBE": 1.55, "BEEF-vdW": 1.61, "r²SCAN+rVV10": 1.71, "range": "0.16 eV, 10% of their mean size", "signs": "agree"}, "energy_over_that_at_3.8_Å_eV": {"rev-vdW-DF2": -1.13, "RPBE": -1.31, "BEEF-vdW": -1.48, "r²SCAN+rVV10": -1.1, "range": "0.38 eV, 30% of their mean size", "signs": "agree"}, "in_rev-vdW-DF2": {"move_off_the_site_Å": 1.89, "height_over_the_clean_face's_outermost_atoms_Å": 1.2, "nearest_neighbours_Å": {"Si": [2.55, 2.55, 2.55]}, "bader_charge_e": -0.15, "largest_move_of_a_film_atom_Å": 0.1, "it_and_its_neighbours_Å": "Ag 0.00 0.00 1.20; Si -1.97 -1.14 0.05; Si 0.00 2.27 0.05; Si 1.97 -1.14 0.05"}}, {"site_under_the_outermost_atoms_Å": 3.8, "the_guest_lies": "in the site", "formation_energy_eV": {"rev-vdW-DF2": 2.84, "RPBE": 2.85, "BEEF-vdW": 3.09, "r²SCAN+rVV10": 2.81, "range": "0.28 eV, 10% of their mean size", "signs": "agree"}, "in_rev-vdW-DF2": {"move_off_the_site_Å": 0.12, "height_over_the_clean_face's_outermost_atoms_Å": -3.66, "nearest_neighbours_Å": {"Si": [2.51, 2.51, 2.51, 2.52, 2.52, 2.52, 2.57, 2.59]}, "bader_charge_e": -0.88, "largest_move_of_a_film_atom_Å": 0.39, "it_and_its_neighbours_Å": "Ag 0.00 0.00 -3.66; Si 2.05 -1.18 -2.81; Si -2.05 -1.18 -2.81; Si 0.00 2.37 -2.81; Si 2.04 1.18 -4.56; Si 0.00 -2.35 -4.56; Si -2.04 1.18 -4.56; Si 0.00 0.00 -6.23; Si 0.00 0.00 -1.07"}}], "run_times": ["rev-vdW-DF2 single points on a crystal at several volumes in VASP, 3 runs (1 to 3 atoms): 347 to 432 s each on 16 vCPUs (AMD EPYC).", "RPBE single points on a crystal at several volumes in VASP, 3 runs (1 to 3 atoms): 27 to 76 s each on 16 vCPUs (AMD EPYC).", "BEEF-vdW single points on a crystal at several volumes in VASP, 3 runs (1 to 3 atoms): 399 to 445 s each on 16 vCPUs (AMD EPYC).", "r²SCAN+rVV10 single points on a crystal at several volumes in VASP, 3 runs (1 to 3 atoms): 118 to 214 s each on 16 vCPUs (AMD EPYC).", "a search with the learned potential PET-MAD, 3 runs (48 atoms): 49 to 61 s each on 16 vCPUs (AMD EPYC).", "rev-vdW-DF2 relaxation of a slab in VASP, with the learned potential PET-MAD choosing the steps, 5 runs (48 atoms): 300 to 399 s each on 16 vCPUs (AMD EPYC, Intel Xeon).", "rev-vdW-DF2 single point on a slab in VASP, with Bader's charges by critic2, 4 runs (48 atoms): 347 to 617 s each on 16 vCPUs (AMD EPYC).", "RPBE, BEEF-vdW and r²SCAN+rVV10 single points on a slab in VASP, 3 runs (48 atoms): 1,101 to 3,461 s each on 16 vCPUs (AMD EPYC, Intel Xeon).", "rev-vdW-DF2 test for spin in VASP, 3 runs (48 atoms): 543 to 863 s each on 16 vCPUs (AMD EPYC, Intel Xeon)."]}